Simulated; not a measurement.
{"formula": "TaOBr2", "space_group": "C2/m", "property": "orbital make-up of the electronic states", "method": {"name": "r²SCAN+rVV10, with Löwdin's projections of the states", "program": "our DFT code", "known_error": "In our tests on 61 crystals, our DFT code and VASP agreed within 0.05 eV on a centre and 1 point on a share nine times in ten, but another choice of orbitals often changes a share by 10 to 60% of itself, and typically moves a centre by 0.1 eV, or by 0.3 for an early metal's d and 0.7 for a metal's p."}, "notes": ["Our DFT code projects the states on free atoms' orbitals, made orthogonal by Löwdin's method, and our own script averages over energy, so counts and shares are approximate.", "A shell's centre is the mean energy of the middle 80% of its filled states, over all its element's atoms, and its marks are the means around their 10% and 90% points. Its count includes its share of the bonds, so a formally empty shell has one too.", "What a shell has below the lowest energy that is counted, as in the 2s bands of N, O and F, is left out, so its count can be short.", "Energies are from the valence-band top, and states are counted down to −12 eV. A shell may have gaps between its marks, so its centre is a mean and needn't be a level. Weight in a distant band can pull a mark far out, and the centre too.", "The shares of the highest filled and the lowest empty state are means over any states that are degenerate with them. Those within 0.3 eV can differ, since a flatter band nearby can outweigh that state.", "The rest of the states lies in shells that aren't named, such as most elements' outer s, or in no orbital, as between the atoms. Most metals' empty p shells aren't projected on, so their neighbours' counts and shares take in part of that weight.", "These states are calculated without spin–orbit coupling, which would split Br 4p and Ta 5d.", "The remaining notes are on the crystal's structure and ground state.", "The gap of a halide in r²SCAN+rVV10 is typically 25 to 35% too narrow, by our tests."], "caution": "The crystal's structure or ground state is in some doubt; see the notes after the results.", "values": {"filled_shells": {"Ta 5d": {"electrons_per_atom": 3.0, "centre_eV": -3.4, "lower_mark_eV": -5.9, "upper_mark_eV": -0.1}, "O 2p": {"electrons_per_atom": 4.8, "centre_eV": -4.19, "lower_mark_eV": -6.5, "upper_mark_eV": -2.2}, "Br 4p": {"electrons_per_atom": 5.2, "centre_eV": -3.34, "lower_mark_eV": -5.2, "upper_mark_eV": -1.9}}, "shares_within_0.3_eV_of_the_valence_band_top_percent": {"Ta 5d": 80, "Br 4p": 15, "the rest": 4}, "shares_within_0.3_eV_of_the_conduction_band_bottom_percent": {"Ta 5d": 83, "Br 4p": 13, "O 2p": 2, "the rest": 1}, "shares_of_the_highest_filled_state_percent": {"Ta 5d": 76, "Br 4p": 18, "O 2p": 2, "the rest": 4}, "shares_of_the_lowest_empty_state_percent": {"Ta 5d": 86, "Br 4p": 12, "O 2p": 1, "the rest": 1}}, "structure": {"cell": {"a": 14.044, "b": 3.837, "c": 6.953, "beta": 105.26}, "sites": [["Ta", "4i", -0.0003, 0, 0.2128], ["O", "4i", 0.499, 0, 0.2234], ["Br", "4i", 0.1315, 0, 0.5688], ["Br", "4i", 0.1556, 0, 0.0843]], "relaxed_in": "r²SCAN+rVV10", "starting_structure": "a calculated one from the Open Quantum Materials Database"}, "ground_state": {"method": "r²SCAN+rVV10", "program": "our DFT code", "energy_above_hull_meV_per_atom": 0, "magnetic_order": "none"}, "notes_on_the_results": {"notes": ["The remaining notes are on the crystal's structure and ground state.", "Learned potentials relaxed some other structures of this formula and put them higher, and DFT didn't calculate them, so one may still be lower."]}, "run_times": {"this_property": ["Our DFT code, r²SCAN+rVV10 single point with density of states (8 atoms, 196 k-points, 2,025-point k-mesh for the density of states): 45 s on 16 vCPUs (Intel Xeon)."]}}